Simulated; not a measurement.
{"formula": "Sb3Br2F16", "space_group": "C2/c", "property": "orbital make-up of the electronic states", "method": {"name": "r²SCAN+rVV10, with Löwdin's projections of the states", "program": "our DFT code", "known_error": "In our tests on 61 crystals, our DFT code and VASP agreed within 0.05 eV on a centre and 1 point on a share nine times in ten, but another choice of orbitals often changes a share by 10 to 60% of itself, and typically moves a centre by 0.1 eV, or by 0.3 for an early metal's d and 0.7 for a metal's p."}, "notes": ["Our DFT code projects the states on free atoms' orbitals, made orthogonal by Löwdin's method, and our own script averages over energy, so counts and shares are approximate.", "A shell's centre is the mean energy of the middle 80% of its filled states, over all its element's atoms, and its marks are the means around their 10% and 90% points. Its count includes its share of the bonds, so a formally empty shell has one too.", "What a shell has below the lowest energy that is counted, as in the 2s bands of N, O and F, is left out, so its count can be short.", "Energies are from the valence-band top, and states are counted down to −12 eV, or −17 for Sb 5s. A shell may have gaps between its marks, so its centre is a mean and needn't be a level. Weight in a distant band can pull a mark far out, and the centre too.", "The shares of the highest filled and the lowest empty state are means over any states that are degenerate with them. Those within 0.3 eV can differ, since a flatter band nearby can outweigh that state.", "The rest of the states lies in shells that aren't named, such as most elements' outer s, or in no orbital, as between the atoms.", "These states are calculated without spin–orbit coupling, which would split Br 4p and Sb 5p.", "The remaining notes are on the crystal's structure and ground state.", "r²SCAN+rVV10 can choose the wrong magnetic order, or give one to a crystal that really has none."], "caution": "The crystal's structure or ground state is in some doubt; see the notes after the results.", "structure": {"cell": {"a": 12.472, "b": 7.549, "c": 14.276, "beta": 92.04}, "sites": [["Sb", "4c", 0.25, 0.25, 0], ["Sb", "8f", 0.1208, 0.3544, 0.6245], ["Br", "8f", 0.0666, 0.1643, 0.303], ["F", "8f", -0.0118, 0.4654, 0.6405], ["F", "8f", 0.0627, 0.2311, 0.5215], ["F", "8f", 0.1013, 0.1774, 0.7128], ["F", "8f", 0.1496, 0.148, 0.9166], ["F", "8f", 0.1473, 0.4458, 0.0254], ["F", "8f", 0.1852, 0.4837, 0.2086], ["F", "8f", 0.1941, 0.119, 0.0974], ["F", "8f", 0.2407, 0.224, 0.4052]], "relaxed_in": "r²SCAN+rVV10", "starting_structure": "a measured one from the Crystallography Open Database"}, "values": {"filled_shells": {"Sb 5s": {"electrons_per_atom": 0.6, "centre_eV": -9.02, "lower_mark_eV": -9.8, "upper_mark_eV": -7.7}, "Sb 5p": {"electrons_per_atom": 0.8, "centre_eV": -5.66, "lower_mark_eV": -7.3, "upper_mark_eV": -3.9}, "Br 4p": {"electrons_per_atom": 4.4, "centre_eV": -2.37, "lower_mark_eV": -5.2, "upper_mark_eV": -0.1}, "F 2p": {"electrons_per_atom": 5.6, "centre_eV": -3.67, "lower_mark_eV": -6.2, "upper_mark_eV": -2.5}}, "shares_within_0.3_eV_of_the_valence_band_top_percent": {"Br 4p": 96, "F 2p": 4}, "shares_within_0.3_eV_of_the_conduction_band_bottom_percent": {"Br 4p": 95, "F 2p": 4, "the rest": 1}, "shares_of_the_highest_filled_state_percent": {"Br 4p": 95, "F 2p": 4}, "shares_of_the_lowest_empty_state_percent": {"Br 4p": 95, "F 2p": 4, "the rest": 1}, "other_spins_edge_below_the_valence_band_top_eV": 0.22, "other_spins_edge_above_the_conduction_band_bottom_eV": 2.48, "top_and_bottom_have_opposite_spins": false}, "ground_state": {"method": "r²SCAN+rVV10", "program": "our DFT code", "energy_above_hull_meV_per_atom": 2, "magnetic_order": "ferromagnetic", "kind_of_order_is_decided_in_this_method": false}, "notes_on_the_results": {"notes": ["The remaining notes are on the crystal's structure and ground state.", "The crystal's relaxation moved far from the starting structure.", "Its volume ends 10% smaller and its cell's a ends 8% shorter than in the measured structure from which it began. The calculation leaves out thermal and zero-point expansion.", "The magnetic order is undecided, since the lowest states are too close to rank with confidence.", "In r²SCAN+rVV10, a gap as narrow as this crystal's is often half the real one, or less."]}, "run_times": {"this_property": ["Our DFT code, r²SCAN+rVV10 single point with density of states (42 atoms, 75 k-points, 324-point k-mesh for the density of states, spin-polarised): 7.2 min on 16 vCPUs (Intel Xeon)."]}}